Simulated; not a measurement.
{"formula": "Cs3NaZn2Sn2", "space_group": "Pm", "property": "spin–orbit splittings at the band edges", "method": {"name": "r²SCAN with spin–orbit coupling", "program": "dft", "known_error": "In our tests on 11 semiconductors with no atom heavier than tellurium, r²SCAN's split-off energies were typically 5% under the measured ones (in Carrier and Wei, arXiv:cond-mat/0403409), while its gaps are usually too narrow, and its spin splittings have had only one test against measurement (Sakano et al., arXiv:1205.3005)."}, "notes": ["The bands, and so the gap, were made self-consistent with spin–orbit coupling, with no atom moved.", "Coordinates of k are in the reciprocal axes of the conventional cell."], "caution": "The crystal's structure or ground state is in some doubt; see the notes after the results.", "structure": {"cell": {"a": 6.888, "b": 6.237, "c": 7.807, "beta": 105.14}, "sites": [["Cs", "1a", 0, 0, 0], ["Cs", "1a", 0.3725, 0, 0.6992], ["Cs", "1b", 0.1301, 0.5, 0.3613], ["Na", "1b", 0.7363, 0.5, 0.6507], ["Zn", "2c", 0.5912, 0.2322, 0.2186], ["Sn", "1a", 0.8052, 0, 0.4728], ["Sn", "1b", 0.4516, 0.5, 0.9635]], "relaxed_in": "r²SCAN", "starting_structure": "a calculated one from the Open Quantum Materials Database"}, "values": {"r²SCAN_gap_without_the_coupling_eV": 0.41, "r²SCAN_gap_with_the_coupling_eV": 0.4, "valence_top_at": "near k = (0.04, 0, −0.46)", "conduction_bottom_at": "near k = (0.07, 0, 0.24)", "valence_spin_splitting_meV": 7, "valence_spin_splitting_coefficient_α_eV_Å": 0.07, "conduction_spin_splitting_meV": 13}, "ground_state": {"method": "r²SCAN", "program": "dft", "energy_above_hull_meV_per_atom": 46, "magnetic_order": "none"}, "notes_on_the_results": {"notes": ["Without the coupling, neither edge is a threefold level that lies clear of the other bands, so no split-off energy is given.", "Spins at the valence edge: the band's two branches lie 6.9 meV apart. The edge lies 0.059 Å⁻¹ from the zone-boundary point k = (0, 0, 0.5), where time reversal makes them meet, and 2.0 meV higher than the band there. Near that point they part by 2αk, with a linear coefficient α of 0.07 eV Å roughly along [1 0 2], under 0.05 along [0 1 0], and next to nothing at right angles to both. The spins keep mostly to one axis, along [0 1 0]. Their component along it makes up 92% of their squared length, with each direction of k weighted by its splitting squared. Rashba's pattern makes up 61% of the spins' squared length, with the same weights.", "Spins at the conduction edge: the band's two branches lie 13 meV apart, with their spins along [0 1 0]. The edge is a valley away from the k-points at which time reversal makes them meet, so it has no linear coefficient. Of such points the band comes nearest to the edge at the zone-boundary point k = (0, 0, 0.5), 26 meV higher, near which its branches part by 2αk, with α of 0.10 eV Å along [1 0 −3], 0.05 along [0 1 0], and next to nothing at right angles to both.", "The remaining notes are on the crystal's structure and ground state.", "The crystal's relaxation moved far from the starting structure.", "In r²SCAN, a gap as narrow as this crystal's is often half the real one, or less."]}, "run_times": {"this_property": ["r²SCAN+SOC single point with band energies (8 atoms, 48 k-points, with a search for the band edges over many further k-points): 98 s on 16 vCPUs (Intel Xeon)."]}}